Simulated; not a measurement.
{"formula": "CsTiI3", "space_group": "C2/c", "property": "orbital make-up of the electronic states", "method": {"name": "r²SCAN+U+rVV10 (U = 1.4 eV on Ti), with Löwdin's projections of the states", "program": "our DFT code", "known_error": "In our tests on eleven compounds of Cr to Ni, VASP's U, which acts on other orbitals than our DFT code's, gave the d states 1 to 9 points more of the valence edge, in one made the lowest empty state another band's, and moved the d states' centre up by up to 0.4 eV and the anion's p down by up to 0.6 in the five where those were compared, while another choice of orbitals often changes a share by 10 to 60% of itself."}, "notes": ["Our DFT code projects the states on free atoms' orbitals, made orthogonal by Löwdin's method, and our own script averages over energy, so counts and shares are approximate.", "A shell's centre is the mean energy of the middle 80% of its filled states, over all its element's atoms, and its marks are the means around their 10% and 90% points. Its count includes its share of the bonds, so a formally empty shell has one too.", "Energies are from the valence-band top, and states are counted down to −17 eV. A shell may have gaps between its marks, so its centre is a mean and needn't be a level. Weight in a distant band can pull a mark far out, and the centre too.", "The U lowers the filled states of the shell that it acts on and raises the empty ones, so these figures depend on its size.", "The shares of the highest filled and the lowest empty state are means over any states that are degenerate with them. Those within 0.3 eV can differ, since a flatter band nearby can outweigh that state.", "The rest of the states lies in shells that aren't named, such as most elements' outer s, or in no orbital, as between the atoms. Most metals' empty p shells aren't projected on, so their neighbours' counts and shares take in part of that weight.", "The empty d shell of Cs isn't projected on, so the other atoms' shares take in part of that weight.", "These states are calculated without spin–orbit coupling, which would split Cs 5p and I 5p.", "The remaining notes are on the crystal's structure and ground state.", "In our tests on five chlorides and bromides, the gap in r²SCAN with a U was up to 1.5 eV too narrow.", "r²SCAN+U+rVV10 can choose the wrong magnetic order, or give one to a crystal that really has none.", "With a U, an order of the d orbitals can distort a crystal far more than it really does."], "caution": "The crystal's structure or ground state is in some doubt; see the notes after the results.", "values": {"filled_shells": {"Cs 5p": {"electrons_per_atom": 6.0, "centre_eV": -8.73, "lower_mark_eV": -8.8, "upper_mark_eV": -8.7}, "Ti 3d": {"electrons_per_atom": 2.7, "centre_eV": -1.1, "lower_mark_eV": -3.8, "upper_mark_eV": -0.1}, "I 5p": {"electrons_per_atom": 5.5, "centre_eV": -2.69, "lower_mark_eV": -4.0, "upper_mark_eV": -1.6}}, "shares_within_0.3_eV_of_the_valence_band_top_percent": {"Ti 3d": 80, "I 5p": 18, "the rest": 2}, "shares_within_0.3_eV_of_the_conduction_band_bottom_percent": {"Ti 3d": 90, "I 5p": 5, "the rest": 5}, "shares_of_the_highest_filled_state_percent": {"Ti 3d": 77, "I 5p": 22, "the rest": 1}, "shares_of_the_lowest_empty_state_percent": {"Ti 3d": 87, "I 5p": 5, "the rest": 8}}, "structure": {"cell": {"a": 8.196, "b": 14.181, "c": 6.854, "beta": 90.82}, "sites": [["Cs", "4e", 0, 0.3337, 0.25], ["Ti", "4a", 0, 0, 0], ["I", "4e", 0, 0.833, 0.25], ["I", "8f", 0.2499, 0.4158, 0.744]], "relaxed_in": "r²SCAN+U+rVV10 (U = 1.4 eV on Ti)", "starting_structure": "a calculated one from the Materials Project"}, "ground_state": {"method": "r²SCAN+U+rVV10", "program": "our DFT code", "energy_above_hull_meV_per_atom": 0, "magnetic_order": "antiferromagnetic"}, "notes_on_the_results": {"notes": ["The highest energy at which Cs 5p holds most of the states is −8.65 eV, and the next band begins 3.75 eV above that.", "The remaining notes are on the crystal's structure and ground state.", "The crystal's relaxation began in space group P6_3/mmc with 10 atoms in the primitive cell, and didn't keep that symmetry.", "The electrons with a U may settle in several states, and this is the lowest that a search found in this cell."]}, "run_times": {"this_property": ["Our DFT code, r²SCAN+U+rVV10 single point with density of states (20 atoms, 36 k-points, 224-point k-mesh for the density of states, spin-polarised): 3.3 min on 16 vCPUs (AMD EPYC)."]}}